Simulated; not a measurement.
{"material": "amorphous SiO₂/largely crystalline HfO₂ with an oxide layer of 75% Yb and 25% Ta", "family": "dipole layers between amorphous silica and largely crystalline hafnia", "design": {"dopant": "Yb", "codopant": "Ta", "share": 25}, "added_cations_1e14_per_cm2": {"Ta": 1.81, "Yb": 5.44}, "method": "Learned potentials made this structure. NEP89 quenched the two films, and PET-MAD relaxed them, and then, with every mass set to 25 u, melted the middle of the stack at 5000 K, held it at 3200 K for 4.5 ps, cooled it to 1400 K in 9 ps and then to 100 K, and relaxed it. r²SCAN in VASP at 420 eV (PAW, Γ point, dipole correction) then relaxed it for up to 12 steps, towards 0.12 eV/Å. Atoms tagged 0 stayed where the potentials put them, and those tagged 2 moved as one body. A threshold shift is the vacuum step of a blank, which is the same stack with a layer of HfO₂, less this stack's. The learned potential is poor for open 4f shells, so it melted Lu in place of Yb, and only the DFT relaxation tells the two apart. There Yb is trivalent, with its 4f electrons held in the core, so their levels are left out of the gap. Our DFT code has no PAW file of Eu, Gd or Yb with 4f in the core, so VASP calculated these cells. The undoped ones are our DFT code's.", "check_against_measurements": "This method missed its check: for six elements, differences between mean shifts were 0.32 V off, where 0.25 was allowed and predicting no change gives 0.44. That supports a large change's direction, and not its size. The other quantities are unchecked. No measured shift was compared for Yb.", "limits": "There is no silicon channel, gate metal or fixed charge, and the layer was put at the interface by hand. The potentials have no explicit long-range electrostatics. PET-MAD's energies favour large dipoles more than r²SCAN's do, so it probably exaggerates differences between layers. The slab's free faces can set its gap. The melt's height is fixed by an assumed volume for each oxide, which the added thickness mostly repeats.", "note": "This is one small glass. Its step scatters from glass to glass by 0.6 to 1.2 V, depending on the layer, so only the mean of many is a prediction. A state's shares are of its weight inside VASP's PAW spheres, and another division would give other shares.", "zero_of_the_shifts": "The blank only adds HfO₂ to HfO₂, which should shift nothing, yet its vacuum step lies 0.26 ± 0.05 V from that of the stack with no layer, for an unknown cause. So the zero of these shifts is unsure by about that much, and those from the blank were mostly more negative than the measured ones.", "threshold_shift_of_all_cells_V": {"mean": 0.003, "standard_error": 0.075, "cells": 128, "mean_from_the_stack_with_no_layer": 0.268}, "r2SCAN": {"vacuum_step_hafnia_less_silica_eV": -2.324, "slab_gap_eV": 3.752, "highest_filled_state_shares": {"O": 0.93, "Si": 0.0, "Hf": 0.03, "Ta": 0.02, "Yb": 0.01}, "lowest_empty_state_shares": {"O": 0.15, "Si": 0.0, "Hf": 0.85, "Ta": 0.0, "Yb": 0.0}, "threshold_shift_V": 0.644, "largest_force_left_eV_per_angstrom": 0.163, "dopants": {"Ta": {"effective_coordination_number": 4.63, "oxygen_bond_angstrom": 1.927, "share_of_its_oxygens_on_Si": 0.09, "share_of_its_oxygens_on_Hf": 0.73}, "Yb": {"effective_coordination_number": 5.28, "oxygen_bond_angstrom": 2.201, "share_of_its_oxygens_on_Si": 0.34, "share_of_its_oxygens_on_Hf": 0.55}}, "Si_O_Si_bridges": 40, "oxygens_on_one_Si": 16, "O_O_bonds": 0}, "structure_from_the_learned_potentials": {"cell_angstrom": [10.5, 10.5, 29.0], "elements": "O O Si O O Si O Si Si O O O Si O O O O O O O O O O Si O O O O O Si Si O Si Si O O O O Si O O O O Si Si O Si Si Si O O Si Si O Si O O O Si O O O Si O Si O O Si O O O Si O O Hf O O O Hf O Hf O O O O O O Hf O O Hf O O O O O Hf O Hf O Hf O Hf O Hf Hf O Hf Hf Hf O Hf O O Hf O O Hf O Hf O Hf O O O O O O O O Hf Hf O Hf O O O O Hf O Hf O O O Ta Yb Ta Yb O O O O Yb O O Yb O Yb Yb O O O O O O O", "tags": "1011100100000111101111000110011001011110001000101000001011010010000110101212212112111221121111211222112222122221212121221122122111121112222112121111111111111111111111", "positions_angstrom": [[0.832, 2.391, 18.211], [4.267, 9.809, 8.614], [2.016, 0.938, 11.807], [4.842, 4.685, 16.793], [1.435, 9.995, 12.401], [1.011, 0.326, 6.567], [6.202, 9.382, 6.694], [10.452, 9.482, 12.995], [4.406, 6.244, 7.036], [1.91, 1.123, 5.466], [3.037, 5.492, 7.426], [6.726, 3.792, 5.006], [10.164, 8.204, 6.454], [1.052, 6.408, 9.916], [9.415, 0.036, 12.31], [6.431, 7.527, 13.739], [6.45, 6.673, 17.962], [7.624, 4.59, 7.424], [2.345, 8.714, 10.0], [7.08, 9.131, 15.625], [8.967, 3.441, 11.183], [2.582, 0.751, 10.283], [8.337, 10.475, 7.684], [10.288, 6.881, 8.996], [7.386, 8.302, 8.733], [1.964, 4.021, 9.221], [7.657, 9.175, 11.03], [5.408, 3.419, 7.288], [9.9, 5.67, 7.99], [6.449, 9.095, 14.128], [9.44, 4.461, 19.301], [10.489, 1.35, 7.272], [3.357, 1.663, 5.992], [1.803, 5.03, 10.482], [8.288, 2.269, 6.353], [0.808, 4.478, 11.653], [7.308, 4.59, 15.539], [4.538, 7.524, 15.89], [7.631, 7.763, 10.228], [9.252, 4.658, 5.502], [2.946, 2.609, 7.273], [0.332, 9.541, 5.841], [6.521, 6.815, 10.869], [2.288, 4.052, 7.602], [7.985, 3.82, 6.034], [8.599, 2.178, 8.988], [7.848, 2.697, 10.294], [4.647, 9.438, 7.073], [2.738, 10.018, 9.192], [0.233, 6.815, 5.819], [1.908, 10.267, 7.791], [6.268, 4.406, 8.277], [8.918, 1.454, 7.591], [4.84, 5.424, 5.67], [10.316, 3.252, 12.098], [10.433, 8.205, 8.068], [5.934, 9.769, 18.284], [6.636, 3.704, 9.734], [7.622, 9.087, 7.348], [9.112, 7.078, 10.095], [4.16, 0.255, 6.22], [5.475, 5.844, 8.244], [7.866, 0.003, 11.868], [4.175, 7.852, 6.826], [10.364, 5.351, 6.458], [8.543, 8.26, 6.295], [1.026, 4.237, 6.6], [3.876, 8.27, 14.636], [10.021, 5.742, 18.499], [4.233, 2.712, 5.076], [7.36, 1.382, 11.147], [5.255, 3.833, 5.691], [4.536, 0.56, 16.544], [6.693, 0.87, 23.934], [6.963, 2.639, 19.792], [6.696, 4.37, 23.943], [1.442, 0.868, 23.934], [10.288, 9.62, 14.611], [2.737, 9.611, 23.565], [0.315, 10.012, 18.061], [7.052, 6.528, 19.848], [9.463, 2.618, 22.174], [8.132, 0.76, 19.535], [6.597, 2.212, 15.121], [4.853, 9.583, 14.215], [9.134, 7.87, 23.986], [6.741, 6.117, 21.982], [7.013, 9.632, 19.96], [8.102, 4.791, 20.146], [6.738, 9.62, 21.976], [4.115, 4.587, 18.678], [0.316, 0.897, 20.297], [0.915, 7.854, 20.179], [5.609, 7.935, 20.317], [6.742, 2.627, 21.98], [5.268, 4.729, 13.7], [9.75, 1.227, 18.358], [1.49, 6.114, 21.982], [2.74, 2.614, 23.568], [6.694, 7.871, 23.935], [0.956, 9.534, 16.154], [1.87, 4.964, 17.856], [7.989, 9.617, 23.56], [4.21, 9.613, 22.174], [0.076, 0.868, 22.46], [7.99, 2.616, 23.564], [8.809, 1.362, 16.545], [7.99, 6.117, 23.567], [2.738, 6.112, 23.569], [0.075, 7.867, 22.461], [3.883, 7.864, 23.992], [4.362, 0.806, 18.608], [3.888, 4.362, 23.994], [8.8, 3.072, 18.738], [5.324, 7.864, 22.464], [2.897, 0.849, 20.118], [4.212, 6.115, 22.181], [8.688, 3.112, 15.321], [1.442, 7.864, 23.937], [0.079, 4.368, 22.464], [5.582, 4.263, 20.062], [1.55, 9.731, 19.766], [9.134, 0.865, 23.985], [9.461, 9.618, 22.169], [9.223, 6.593, 15.794], [3.882, 0.859, 23.987], [1.492, 2.624, 21.981], [10.085, 3.911, 16.4], [0.227, 4.224, 20.306], [5.634, 0.93, 20.349], [3.428, 0.804, 14.849], [5.329, 4.367, 22.468], [2.774, 4.346, 20.274], [1.876, 2.562, 19.908], [3.093, 5.708, 11.201], [4.215, 2.617, 22.181], [1.488, 9.615, 21.978], [9.138, 4.365, 23.988], [5.324, 0.865, 22.462], [8.23, 8.07, 19.865], [1.57, 5.964, 19.671], [1.445, 4.367, 23.942], [3.125, 9.513, 18.481], [9.462, 6.117, 22.178], [5.42, 3.766, 15.244], [7.145, 6.766, 15.845], [0.321, 5.932, 16.486], [6.721, 0.58, 16.549], [3.566, 7.51, 13.239], [1.126, 7.644, 16.792], [3.476, 6.504, 19.078], [0.028, 7.962, 12.543], [1.811, 3.28, 16.411], [0.758, 1.965, 11.779], [2.631, 9.241, 15.061], [4.587, 7.973, 18.0], [9.732, 3.178, 13.621], [1.926, 7.699, 11.704], [5.08, 6.244, 12.25], [3.721, 2.802, 15.22], [1.708, 1.026, 15.828], [6.073, 2.116, 18.131], [1.445, 5.171, 15.266], [7.037, 10.302, 13.244], [3.132, 1.304, 12.905], [3.399, 2.664, 18.348]]}, "structure_after_r2SCAN": {"cell_angstrom": [10.5, 10.5, 29.0], "elements": "O O Si O O Si O Si Si O O O Si O O O O O O O O O O Si O O O O O Si Si O Si Si O O O O Si O O O O Si Si O Si Si Si O O Si Si O Si O O O Si O O O Si O Si O O Si O O O Si O O Hf O O O Hf O Hf O O O O O O Hf O O Hf O O O O O Hf O Hf O Hf O Hf O Hf Hf O Hf Hf Hf O Hf O O Hf O O Hf O Hf O Hf O O O O O O O O Hf Hf O Hf O O O O Hf O Hf O O O Ta Yb Ta Yb O O O O Yb O O Yb O Yb Yb O O O O O O O", "tags": "1011100100000111101111000110011001011110001000101000001011010010000110101212212112111221121111211222112222122221212121221122122111121112222112121111111111111111111111", "positions_angstrom": [[0.92, 3.059, 17.897], [4.267, 9.809, 8.614], [2.011, 1.126, 11.631], [4.882, 5.236, 16.419], [1.427, 10.212, 12.275], [1.011, 0.326, 6.567], [6.202, 9.382, 6.694], [10.427, 9.788, 12.856], [4.406, 6.244, 7.036], [1.91, 1.123, 5.466], [3.037, 5.492, 7.426], [6.726, 3.792, 5.006], [10.164, 8.204, 6.454], [1.097, 6.478, 9.857], [9.421, 0.239, 12.006], [6.338, 7.84, 13.619], [6.318, 7.171, 17.731], [7.624, 4.59, 7.424], [2.344, 8.793, 10.035], [6.912, 9.456, 15.551], [8.945, 3.55, 11.109], [2.62, 0.861, 10.153], [8.337, 10.475, 7.684], [10.288, 6.881, 8.996], [7.386, 8.302, 8.733], [2.0, 4.056, 9.23], [7.57, 9.248, 11.029], [5.408, 3.419, 7.288], [9.9, 5.67, 7.99], [6.363, 9.403, 14.015], [9.487, 5.154, 18.973], [10.489, 1.35, 7.272], [3.357, 1.663, 5.992], [1.863, 5.126, 10.438], [8.288, 2.269, 6.353], [0.821, 4.646, 11.598], [7.368, 4.985, 15.377], [4.388, 8.038, 15.733], [7.666, 7.826, 10.232], [9.252, 4.658, 5.502], [2.946, 2.609, 7.273], [0.332, 9.541, 5.841], [6.574, 6.842, 10.827], [2.288, 4.052, 7.602], [7.985, 3.82, 6.034], [8.599, 2.178, 8.988], [7.829, 2.77, 10.248], [4.647, 9.438, 7.073], [2.749, 10.054, 9.172], [0.233, 6.815, 5.819], [1.908, 10.267, 7.791], [6.268, 4.406, 8.277], [8.918, 1.454, 7.591], [4.84, 5.424, 5.67], [10.331, 3.402, 11.956], [10.433, 8.205, 8.068], [6.002, 10.476, 18.021], [6.618, 3.751, 9.726], [7.622, 9.087, 7.348], [9.16, 7.154, 10.133], [4.16, 0.255, 6.22], [5.475, 5.844, 8.244], [7.841, 0.14, 11.749], [4.175, 7.852, 6.826], [10.364, 5.351, 6.458], [8.543, 8.26, 6.295], [1.026, 4.237, 6.6], [3.754, 8.72, 14.439], [10.053, 6.414, 18.14], [4.233, 2.712, 5.076], [7.255, 1.488, 11.07], [5.255, 3.833, 5.691], [4.624, 1.108, 16.247], [6.747, 1.624, 23.572], [6.991, 3.341, 19.427], [6.75, 5.123, 23.582], [1.496, 1.622, 23.572], [10.222, 10.146, 14.433], [2.791, 10.364, 23.203], [0.353, 10.686, 17.826], [7.093, 7.215, 19.541], [9.517, 3.372, 21.812], [8.203, 1.478, 19.303], [6.718, 2.621, 14.803], [4.798, 9.961, 13.954], [9.188, 8.624, 23.624], [6.795, 6.87, 21.62], [7.109, 10.339, 19.642], [8.162, 5.504, 19.826], [6.792, 10.374, 21.614], [4.18, 5.37, 18.301], [0.39, 1.639, 19.99], [0.962, 8.588, 19.852], [5.68, 8.663, 19.993], [6.796, 3.38, 21.618], [5.405, 5.015, 13.419], [9.832, 1.918, 18.139], [1.544, 6.868, 21.62], [2.794, 3.368, 23.206], [6.748, 8.625, 23.573], [0.926, 10.149, 15.933], [1.928, 5.621, 17.524], [8.043, 10.37, 23.198], [4.264, 10.366, 21.812], [0.13, 1.622, 22.098], [8.044, 3.37, 23.202], [8.874, 1.866, 16.341], [8.044, 6.87, 23.205], [2.792, 6.865, 23.207], [0.129, 8.62, 22.099], [3.937, 8.618, 23.63], [4.423, 1.54, 18.28], [3.942, 5.116, 23.632], [8.853, 3.757, 18.418], [5.378, 8.618, 22.102], [2.96, 1.597, 19.776], [4.266, 6.868, 21.819], [8.767, 3.556, 15.138], [1.495, 8.617, 23.575], [0.132, 5.121, 22.102], [5.629, 4.974, 19.702], [1.624, 10.457, 19.452], [9.188, 1.618, 23.623], [9.515, 10.372, 21.807], [9.159, 7.11, 15.499], [3.936, 1.612, 23.625], [1.546, 3.378, 21.619], [10.169, 4.488, 16.098], [0.287, 4.946, 19.964], [5.68, 1.683, 20.005], [3.426, 1.279, 14.622], [5.383, 5.12, 22.106], [2.842, 5.118, 19.905], [1.974, 3.32, 19.559], [3.118, 5.846, 11.168], [4.268, 3.37, 21.819], [1.542, 10.369, 21.616], [9.191, 5.119, 23.626], [5.377, 1.618, 22.1], [8.259, 8.762, 19.42], [1.625, 6.704, 19.288], [1.499, 5.12, 23.58], [3.183, 10.226, 18.193], [9.516, 6.871, 21.816], [5.506, 4.134, 14.997], [7.079, 7.111, 15.637], [0.312, 6.533, 16.136], [6.811, 1.036, 16.233], [3.461, 7.84, 13.12], [1.052, 8.26, 16.55], [3.487, 7.263, 18.713], [-0.059, 8.227, 12.574], [1.9, 3.926, 16.089], [0.742, 2.13, 11.548], [2.571, 9.772, 14.843], [4.662, 8.724, 17.715], [9.828, 3.368, 13.499], [1.79, 7.787, 11.699], [5.015, 6.558, 12.117], [3.754, 3.269, 14.921], [1.735, 1.585, 15.599], [6.17, 2.76, 17.749], [1.481, 5.806, 14.913], [7.156, 10.54, 13.216], [3.113, 1.622, 12.692], [3.504, 3.401, 18.03]]}, "run_times": ["melt and quench of 2 cells with the learned potential PET-MAD, 64 runs (166 atoms): 2,061 to 5,567 s each on 4 vCPUs (AMD EPYC, Intel Xeon).", "r²SCAN relaxation in VASP, 128 runs (166 atoms): 935 to 7,889 s each on 16 vCPUs (AMD EPYC, Intel Xeon).", "HSE06 single point in VASP, 4 runs (166 atoms): 1,552 to 1,945 s each on 16 vCPUs (AMD EPYC)."]}